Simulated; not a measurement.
{"property": "binding energies and charge levels of a defect pair", "host": "crystalline InGaZnO₄, with Ga and Zn ordered in rows", "formula": "InGaZnO4", "space_group": "P2/m", "defect": "Li on a site of Zn next to an interstitial H", "symbol": "Li_Zn–H_i", "method": "The defects' values and the gaps are calculated by DFT, and not measured. The main ones are the hybrid HSE06's, with PBE0's and r²SCAN's beside them where those were obtained. The program is the DFT code, a plane-wave PAW code, at 420 eV, with one mean-value k-point in each supercell. In every functional the cell is held at r²SCAN's lattice, and the host's sites and the distances between them are r²SCAN's. At each charge r²SCAN relaxed many starts in the small cell (sites, bonds made or broken, spins and random moves), and the best of those in the main cell. HSE06 then relaxed the best few at the charges that might be stable, with further starts where a carrier might settle on one atom. PBE0, whose gap is wider, relaxed HSE06's lowest states again. Charged cells have Kumagai and Oba's correction (Phys. Rev. B 89, 195205), by our own code, with the static permittivity. Band edges are the perfect crystal's in the same functional, a hybrid's from a coarse mesh plus r²SCAN's change to a fine one, and they aren't shifted to the measured gap. As a check of the size, r²SCAN's lowest structures were relaxed again in the large cell. There is no spin–orbit coupling, dispersion term or vibrational energy. Each run's spin is collinear and fixed. Open shells with no net spin were tried only on dangling bonds in a covalent crystal, or where some moments had turned over by themselves. Holes on separate anions were mostly tried only with parallel spins, so their net spin is undecided.", "known_error": "Against 60 measured levels of pairs, most of them in Si and none a deep one in an oxide, this method's HSE06 missed by 0.09 eV on average and by at most 0.42, so close levels or spins may be in the wrong order, and 14 of the 60 came out metastable or at or beyond a band's edge. Against 18 measured binding energies HSE06 missed by 0.21 eV on average and by at most 0.74, nearly always binding too strongly. Other functionals' values weren't checked against measurements. Levels in wide-gap oxides and nitrides are probably less sure, since they move with the share of exact exchange. The large cell moved about 95% of r²SCAN's levels and bindings by 0.09 eV or less, though it tends to move a layered host's further. Searching 61 defects again, with three times the random moves, found a lower state in HSE06 for 5 of them, by 0.2 to 0.5 eV, and at 7 of 183 stable charges.", "definitions": "The two parts are nearest neighbours of their kinds of site, and an interstitial lies beside its partner or on an atom beside it. A binding energy is the separate parts' energy less the pair's, so it's positive where they attract. At a fixed charge the parts share it in the cheapest way that their counted states allow, which may leave a hole (h⁺) or an electron (e⁻) to the crystal. At a given Fermi level each has its own stable charge, and electrons come and go at that level. A neutral defect is the lowest of its neutral state and its charged ones with their carriers given to the crystal, at the band's edge or self-trapped. Each charge has the lowest sites, shape and spin that were found for it, so a level may join states on unlike sites. Levels are thermodynamic. Stable charges, structures and unlabelled values are HSE06's. A level at or just beyond an edge is of a localised state, and may lie inside the real gap, above all where HSE06's is too narrow. Another functional's values are for the same charges, from its own valence band, and may lie outside its own gap. They're left out where no such state was obtained in it, or its lowest isn't counted. A state isn't counted if a carrier has over 30% of its weight spread on the far half of the atoms, so shallow, hydrogen-like levels are missing, and such a donor or acceptor shows as charged across the gap. Nor is one in which the host breaks down at an extreme charge, by joining its anions with more holes than the parts bring or by further atoms leaving their sites, though most that have a milder charge's shape do count, as do most pairs with v_O at +2. Such states weren't searched in full. A state's energy is its cell's less the perfect cell's, with its electrons exchanged at the valence band's top and no reservoir for its atoms. Its nearest atoms are in Å from its middle. An atom's moment is the spin in its share of the cell, which can be a neighbour's dangling bond's. A small v is a vacancy.", "notes_with_values_in_HSE06_unless_they_name_another_method": [], "band_gap_eV": {"HSE06": 2.98, "PBE0": 3.68, "r2SCAN": 1.78}, "binding_energies": {"at_fixed_charge": [{"reaction": "Li_Zn(0) + H_i(+1) → Li_Zn–H_i(+1)", "binding_eV": {"HSE06": 0.46, "PBE0": 0.45}}, {"reaction": "Li_Zn(-1) + H_i(+1) → Li_Zn–H_i(0)", "binding_eV": {"HSE06": 0.91, "PBE0": 0.91, "r2SCAN": 0.89, "r2SCAN_in_the_large_cell": 0.91}}], "by_fermi_level_in_HSE06": [{"fermi_level": "the valence band's top", "reaction": "Li_Zn(+1) + H_i(+1) + e⁻ → Li_Zn–H_i(+1)", "binding_eV": {"HSE06": 0.27}}, {"fermi_level": "mid-gap", "reaction": "Li_Zn(-1) + H_i(+1) → Li_Zn–H_i(0)", "binding_eV": {"HSE06": 0.91}}, {"fermi_level": "the conduction band's bottom", "reaction": "Li_Zn(-1) + H_i(+1) → Li_Zn–H_i(0)", "binding_eV": {"HSE06": 0.91}}], "between_neutral_defects_in_HSE06": {"binding_eV": {"HSE06": 3.3}, "with_their_carriers_in_the_crystal": ["H_i(+1)"]}}, "stable_charges_in_HSE06": [1, 0], "charge_transition_levels": [{"transition": "(+1/0)", "above_valence_band_eV": {"HSE06": 0.14, "PBE0": 0.52}, "below_conduction_band_in_HSE06_eV": 2.84}], "parts_alone": {"Li_Zn": {"stable_charges_in_HSE06": [1, 0, -1], "charge_transition_levels": [{"transition": "(+1/0)", "above_valence_band_eV": {"HSE06": 0.19, "PBE0": 0.57}, "below_conduction_band_in_HSE06_eV": 2.79}, {"transition": "(0/-1)", "above_valence_band_eV": {"HSE06": 0.6, "PBE0": 0.98, "r2SCAN": 0.1}, "below_conduction_band_in_HSE06_eV": 2.39}]}, "H_i": {"stable_charges_in_HSE06": [1], "charge_transition_levels": []}}, "states": [{"method": "HSE06", "charge": 2, "stable_for_fermi_levels_eV": null, "net_spin_μB": 2, "structure": "One H lies between the sites, with 1 O at 0.99 Å. One Li lies 0.35 Å from a 5-fold site of Zn, with 1 H at 1.82 Å and 5 O at 1.91 to 2.25 Å. Those two atoms are 1.82 Å apart. Its largest moments, in μB, are 0.82 on O and 0.79 on O.", "energy_eV": {"HSE06": 3096.961}, "of_which_Kumagai_Oba_correction_eV": 0.412}, {"method": "HSE06", "charge": 1, "stable_for_fermi_levels_eV": [0.0, 0.14], "net_spin_μB": 1, "structure": "One H lies between the sites, with 1 O at 0.99 Å. One Li lies 0.33 Å from a 5-fold site of Zn, with 1 H at 1.82 Å and 5 O at 1.85 to 2.21 Å. Those two atoms are 1.82 Å apart. Its largest moments, in μB, are 0.79 on O.", "energy_eV": {"HSE06": 3096.939}, "of_which_Kumagai_Oba_correction_eV": 0.07, "nearest_atoms": ["H -0.01 0.74 -0.53", "Li 0.01 -0.74 0.53", "O 0.02 1.28 0.30", "O -0.11 -0.51 -1.67", "O 1.68 -1.51 0.69", "O -1.81 -1.60 0.43", "O -0.01 -0.51 2.55", "Ga 1.64 2.30 0.28", "In -0.06 1.35 -2.85", "Zn -1.74 2.30 0.21", "O 1.64 2.31 -1.66", "O -1.73 2.27 -1.78", "Ga 1.64 -1.50 2.76"], "next_state_found": {"method": "HSE06", "higher_by_eV": {"HSE06": 0.11}, "net_spin_μB": 1, "structure": "One H lies between the sites, with 1 O at 0.98 Å. One Li lies 0.49 Å from a 5-fold site of Zn, with 4 O at 1.87 to 2.02 Å and 1 H at 1.94 Å. Those two atoms are 1.94 Å apart. Its largest moments, in μB, are 0.67 on O and 0.10 on O."}}, {"method": "HSE06", "charge": 0, "stable_for_fermi_levels_eV": [0.14, 2.98], "net_spin_μB": 0, "structure": "One H lies between the sites, with 1 O at 0.99 Å. One Li lies 0.34 Å from a 5-fold site of Zn, with 1 H at 1.83 Å and 5 O at 1.89 to 2.22 Å. Those two atoms are 1.83 Å apart.", "energy_eV": {"HSE06": 3097.081}, "of_which_Kumagai_Oba_correction_eV": 0, "nearest_atoms": ["H 0.04 0.76 -0.51", "Li -0.04 -0.76 0.51", "O 0.05 1.32 0.31", "O -0.05 -0.45 -1.69", "O 1.70 -1.47 0.69", "O -1.78 -1.56 0.54", "O 0.04 -0.46 2.59", "Ga 1.66 2.33 0.29", "In -0.04 1.38 -2.85", "Zn -1.71 2.32 0.22", "O 1.66 2.35 -1.65", "O -1.70 2.31 -1.77", "Ga 1.66 -1.46 2.76", "Zn -1.67 -1.48 2.83"], "next_state_found": {"method": "HSE06", "higher_by_eV": {"HSE06": 0.08}, "net_spin_μB": 0, "structure": "One Li lies 0.36 Å from a 5-fold site of Zn, with 5 O at 1.87 to 2.21 Å and 1 H at 1.90 Å. One H lies between the sites, with 1 O at 1.00 Å. Those two atoms are 1.90 Å apart."}}], "search": {"charges_tried": [-2, -1, 0, 1, 2], "r2SCAN_relaxations_in_the_small_cell": 273, "r2SCAN_relaxations_in_the_main_cell": 22, "HSE06_relaxations": 12}, "host_crystal": {"lattice": "relaxed in r²SCAN", "primitive_cell_Å": ["6.6339 0.0247 0.0277", "-1.6478 2.8541 0.0000", "1.6985 0.9806 8.6079"], "atoms_Å": ["Ga 1.6543 2.8578 0.0470", "In 1.6927 2.8800 5.5759", "Ga 0.0327 1.9216 2.4968", "O 1.6350 2.8467 2.2002", "O 0.0520 1.9327 0.3436", "O 6.6606 1.9428 4.4664", "O 5.0066 0.9878 6.7130", "Zn 1.6929 0.9774 8.5639", "In 5.0097 2.8923 5.5897", "Zn 3.3403 1.9285 2.5878", "O 5.0529 2.9173 2.3209", "O 3.2680 1.8868 0.2505", "O 3.3670 1.9440 4.5695", "O 1.6662 0.9620 6.5822"], "static_permittivity_in_r2SCAN_xx_yy_zz": [9.2, 9.1, 17.2], "supercells": {"small": {"atoms": 84, "nearest_image_Å": 9.9}, "main": {"atoms": 168, "nearest_image_Å": 13.2, "matrix": [[-2, -3, 1], [0, 3, -1], [-1, -3, -1]], "k_point": [0.147, 0.187, -0.292]}, "large": {"atoms": 336, "nearest_image_Å": 17.3}}}, "run_times": ["search of many r²SCAN relaxations, four at a time, in the small cell, 8 runs (84 to 85 atoms): 961 to 1,902 s each on 16 vCPUs (AMD EPYC).", "r²SCAN relaxation, in the main cell, 23 runs: 74 to 417 s each on 8 vCPUs (AMD EPYC, Intel Xeon).", "HSE06 band edges, in the primitive cell (14 atoms): 20 s on 32 vCPUs (AMD EPYC).", "r²SCAN band edges, in the primitive cell, 2 runs (14 atoms): 8 to 75 s each on 32 vCPUs (AMD EPYC).", "HSE06 relaxation, in the main cell, 13 runs: 7 to 30 s each on one H100.", "r²SCAN relaxation, in the large cell: 64 s on 32 vCPUs (AMD EPYC).", "r²SCAN relaxation, in the large cell: 8 s on one H100.", "PBE0 relaxation, in the main cell, 4 runs: 7 to 16 s each on one H100.", "PBE0 band edges, in the primitive cell (14 atoms): 19 s on 32 vCPUs (AMD EPYC)."]}